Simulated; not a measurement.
{"formula": "SrV2O6", "space_group": "C222", "property": "large polarons", "method": {"name": "r²SCAN, by Fröhlich's model and Feynman's solution of it, from the band masses, the Born charges and the vibrations at Γ", "program": "dft", "known_error": "In our tests on six simple semiconductors and halides, the electrons' coupling lay within 20% of the value that follows from measurements in five (listed by Devreese, arXiv:cond-mat/0004497) and was half of it in CuCl (whose measured phonon we took from memory), and holes, edges of d or f bands and compounds of Pb, Bi or Po weren't tested."}, "notes": ["Masses are in electron masses, at the polar phonons' energy from each band edge, and α is the Fröhlich coupling. The model leaves out short-range forces, which can trap a carrier whatever its α.", "Here k is in the reciprocal vectors of the cell that is given.", "The remaining notes are on the crystal's structure and ground state.", "In our tests on thirteen oxides of pentavalent V, the gap in r²SCAN was from 13% narrower than the measured one to 30% wider, and more often wider."], "caution": "Some of these results are doubtful; see the notes after them.", "values": {"electron_frohlich_coupling": null, "electron_polaron_binding_meV": null, "electron_polaron_mass_m_e": null, "hole_frohlich_coupling": null, "hole_polaron_binding_meV": null, "hole_polaron_mass_m_e": null, "mean_longitudinal_polar_phonon_meV": null}, "structure": {"cell": {"a": 8.253, "b": 12.369, "c": 7.64}, "sites": [["Sr", "2a", 0, 0, 0], ["Sr", "4h", 0, 0.1708, 0.5], ["V", "4k", 0.25, 0.25, 0.9222], ["V", "8l", 0.184, 0.4298, 0.2598], ["O", "4j", 0, 0.5, 0.239], ["O", "8l", 0.0865, 0.2373, 0.8015], ["O", "8l", 0.1604, 0.0105, 0.7002], ["O", "8l", 0.1786, 0.3425, 0.4202], ["O", "8l", 0.2435, 0.3702, 0.0547]], "relaxed_in": "r²SCAN", "starting_structure": "a guess, made by putting other elements into another crystal's structure, and relaxing or resizing it with learned potentials"}, "ground_state": {"method": "r²SCAN", "program": "dft", "energy_above_hull_meV_per_atom": 1, "magnetic_order": "none"}, "notes_on_the_results": {"notes": ["A polar vibration is so soft that the coupling depends on small errors in the forces. The lowest polar one lies at 12 cm⁻¹, and its kinetic energy is 61% Sr and 33% O. Adding (2.5 meV)² to the square of each vibration's energy changes the coupling by more than our limit of 8%.", "ε∞ is 3.65 and ε₀ is too large to be sure of, and 1/ε∞ − 1/ε₀, as a mean over directions, is 0.224. The longitudinal polar modes that screen most lie between 3 and 127 meV. One mean stands for them only roughly. Of all this, only ε∞ counts as a value.", "Electrons, at the zone-boundary point k = (0, 1, 0.5): the conductivity mass is 3.1, and α uses ⟨√m⟩² = 3.3. Summed over the polar modes, α is 11.84, and with a mean phonon of 25 meV the length √(ħ/2mω) is 6.7 Å. The polaron is bound by 449 meV, and its mass is 1800. With the band's anisotropy, the coupling is taken to add to the polaron's mass as α = 14.04 would in a round band. By direction and band, the masses run from about 1.7 to 6.5 or more, so one mass stands for them only roughly. The polaron's binding and mass are unsure, since so strongly coupled a carrier may well trap itself and hop, which a large polaron's model doesn't describe. None of these numbers for the electrons counts as a value, since they rest on that soft vibration.", "Holes, at Γ: the conductivity mass is 3.4, and α uses ⟨√m⟩² = 3.4. Summed over the polar modes, α is 12.47, and with a mean phonon of 25 meV the length √(ħ/2mω) is 6.7 Å. The polaron is bound by 477 meV, and its mass is 1600. The polaron's binding and mass are unsure, since so strongly coupled a carrier may well trap itself and hop, which a large polaron's model doesn't describe. None of these numbers for the holes counts as a value, since they rest on that soft vibration, and since in r²SCAN another valley at the zone-boundary point k = (0, 1, 0), or a flat stretch of the band, lies within 0.05 eV of their edge, and the model leaves that out.", "The lowest vibration at Γ, at 12 cm⁻¹, is too near zero to tell whether the crystal would distort.", "The stiffness against its softest strain is too small, or too uncertain, to tell whether the structure is mechanically stable."]}, "run_times": {"this_property": ["r²SCAN DFPT Γ-point phonons, permittivity and Born charges with their ground state (27 atoms, 3×3×3 k-mesh, further k-points of its own for the field's response): 2.6 min on 16 vCPUs (Intel Xeon).", "r²SCAN single point with band energies, 2 runs (27 atoms, 3×3×3 k-mesh, bands at 56 k-points): 27 to 32 s each on 16 vCPUs (Intel Xeon).", "r²SCAN single point with band energies, 2 runs (27 atoms, 3×3×3 k-mesh, bands at 4 k-points): 13 to 15 s each on 4 vCPUs (AMD EPYC).", "Together these used 59 vCPU-minutes."]}}